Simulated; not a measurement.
{"formula": "ZnCN2", "space_group": "I-42d", "property": "barrier to an ion's migration", "of": {"ion": "Zn", "charge": 2, "mechanism": "vacancy", "path": "the easiest"}, "method": {"name": "HSE06 in a supercell, on paths from nudged elastic bands in the learned potential PET-MAD", "program": "The DFT code, with UPET 0.3.1 and ASE 3.30 for the paths", "known_error": "In our tests on 21 barriers of charged defects in insulators, nearly all of them vacancies, HSE06 missed the measured one by 0.16 eV on average and was too low in 17, where r²SCAN missed by 0.13 eV."}, "notes": ["The barrier is the least energy, above the lowest form of one isolated vacancy, at which the hops that were found join into an endless path. The energy to make the vacancy, its binding to other defects, and zero-point motion are left out.", "The supercell has 48 atoms and repeats every 8.8 Å, with the crystal's lattice held. The vacancy is made by removing Zn²⁺, against a uniform background charge, so no polaron goes with it. The lattice is r²SCAN's, and HSE06's own could give another barrier. The potential has no notion of charge, so its own energies may be those of another charge.", "The potential's own values and the size corrections come from structures that the learned potential PET-MAD relaxed and DFT didn't. The potential was trained on r²SCAN, and has no notion of charge.", "Each energy has its own size correction, for the strain between the defect and its periodic copies, which the potential finds in a cell of 240 atoms.", "HSE06 samples the supercell's whole zone with one special k-point.", "Fixed settings of the search for hops, unless a run says otherwise: BFGS relaxes the defect's forms to 0.015 eV/Å or for 150 steps, whichever comes first. A band starts with 5 to 9 images between its ends, and has springs of 1 eV/Å² and the improved tangent. FIRE moves it to 0.3 eV/Å or for 25 steps, and then, with its top image climbing and looser limits for the others, to 0.04 eV/Å or for 80 steps. A band that passes a resting place is split there. A top image that hasn't settled is then moved on its own, by BFGS. A hop is given up if its ends relax to other places, if over 0.12 eV/Å is left on its top image, or if an atom jumps over 2.2 Å between images. In a larger cell BFGS relaxes each form and saddle to 0.01 eV/Å or for 110 steps, with a saddle kept from moving along its band. Any band still running 120 minutes into the search is stopped, and so is any relaxation at 180 minutes.", "Fixed settings of DFT's correction of a hop: it takes up to 10 quasi-Newton steps, which start from the potential's force constants and move no atom over 0.2 Å. They end once the next is predicted to change the energy by under 0.02 eV, or 0.06 after the last that is allowed, and that change is added. A saddle whose first forces reach 0.15 eV/Å (rms) is also tested by a step off it, if any step is left. HSE06 takes its own such steps after the semilocal functional's, from that one's geometry and force constants wherever it has settled the cell.", "The remaining notes are on the crystal's structure and ground state.", "The gap in r²SCAN is typically 20 to 30% too narrow, by our tests."], "caution": "Some of these results are doubtful; see the notes after them.", "structure": {"cell": {"a": 8.785, "c": 5.412}, "sites": [["Zn", "8d", 0.0464, 0.25, 0.125], ["C", "8d", 0.5686, 0.25, 0.125], ["N", "16e", 0.0724, 0.6913, 0.4201]], "relaxed_in": "r²SCAN", "starting_structure": "a measured one from the Crystallography Open Database"}, "values": {"barrier_eV": 0.67, "path_crosses_the_crystal": "in all three directions", "hops_calculated_in_DFT": [{"between": "two Zn sites", "length_Å": 3.44, "saddle_above_the_lowest_form_eV": 0.67}, {"between": "two Zn sites", "length_Å": 4.47, "direction": "in the ab plane", "saddle_above_the_lowest_form_eV": 0.8}], "energy_above_the_lowest_form_eV": {"the form that turned up along a path": 0.0, "the plain vacancy": 0.05}, "neighbours_of_the_moving_ion": {"at_the_limiting_saddle": "3 N at 1.87 to 2.06 Å, 1 more N at 2.54 Å and 3 C at 2.63 to 2.74 Å", "nearest_other_atom_there": "N at 3.13 Å", "nearest_N_there_had_they_not_moved": "1.57 to 2.24 Å", "nearest_N_when_it_is_on_its_lattice_site": "4 at 1.98 to 2.03 Å"}, "size_correction_in_the_barrier_eV": -0.05, "by_the_learned_potential_alone": {"barrier_eV": 0.77, "energies_along_the_limiting_hop_without_size_correction_eV": [0.07, 0.12, 0.23, 0.1, 0.0, 0.12, 0.64, 0.82, 0.61, 0.19, 0.07], "limiting_hop_bows_by_Å": 0.6}}, "ground_state": {"method": "r²SCAN", "program": "dft", "energy_above_hull_meV_per_atom": 0, "magnetic_order": "none"}, "notes_on_the_results": {"notes": ["As the potential relaxes it, without DFT, the vacancy can rest in several forms. The lowest turned up only along one of the paths, and is split, with one Zn between two empty sites that lie 3.44 Å apart (that Zn has 4 N at 1.88 to 2.03 Å and 4 C at 2.76 to 3.06 Å). Another, which is 0.12 eV higher, is on a single site.", "In the potential, and before any correction for the cell's size, the limiting hop has a resting place on the way, 0.82 eV below the saddle.", "For comparison, r²SCAN by the DFT code puts the limiting saddle 0.66 eV above the same form of the vacancy, with the same correction for the cell's size, where HSE06 has 0.67.", "On the vacancy as r²SCAN had relaxed it, HSE06 found forces of 0.39 eV/Å (rms), and took 1 step, which moved atoms by up to 0.05 Å. On the saddle as r²SCAN had relaxed it, HSE06 found forces of 0.40 eV/Å (rms), and took 1 step, which moved atoms by up to 0.06 Å.", "In the supercell the potential has 0.82 eV for the saddle that limits its own easiest path, and on the same structures, with no atom moved, a second potential, PET-OMat, has 0.75 eV.", "The search follows a limited number of forms and hops, and can miss a lower path. Of 3 candidate hops, 2 were followed to a saddle.", "The remaining notes are on the crystal's structure and ground state.", "Learned potentials relaxed some other structures of this formula and put them higher, and DFT didn't calculate them, so one may still be lower."]}, "run_times": {"this_property": ["HSE06 single point, 11 runs: from 16 s (16 atoms, 3×3×3 k-mesh) to 53 s (47 atoms, 1 k-point, charged cell) on 16 vCPUs (AMD EPYC), summing to 5.2 min.", "r²SCAN single point, 13 runs: from 3 s (16 atoms, 3×3×3 k-mesh) to 29 s (47 atoms, 1 k-point, charged cell) on 4 vCPUs (AMD EPYC), summing to 2.5 min.", "The learned potential PET-MAD, relaxations and nudged elastic bands for a vacancy's hops (47 atoms, at least 2 paths, minima and saddles relaxed again with 239 atoms): 9.2 min on 16 vCPUs (AMD EPYC).", "The learned potential PET-MAD, finite-difference Hessian to precondition DFT's steps, 4 runs (47 atoms): 22 to 36 s each on 4 vCPUs, summing to 1.8 min.", "Together these used 4.1 vCPU-hours."]}}